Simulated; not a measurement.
{"formula": "In3Ga5", "space_group": "P4/mmm", "property": "optical response and colour of a metal", "method": {"name": "r²SCAN", "program": "dft", "known_error": "In our tests on 21 metals, its reflectance near 633 nm missed the measured one by 4 percentage points in the median, but by 19 to 28 in copper, TiN and AuAl₂, and in an earlier test by 38 in VN."}, "notes": ["The spectrum is that of independent particles, without local fields or spin–orbit coupling. The free electrons' damping isn't calculated, but taken as 0.1 eV. The transitions between bands are smeared by 0.1 eV, and their lifetimes, which would smooth peaks and dips, are left out.", "A reflectance is a flat surface's at normal incidence, and the colour is that of its mirror reflection in daylight. They and ε are means over polarisations. The film is free-standing and has that mean ε, and the sunlight is AM1.5G. The sphere is far smaller than the wavelength, and a value for a range is a mean over photon energy.", "The lowest plasmon is taken as the first energy at which ε₁ rises through zero with an ε₂ under 2, or under 5 if that zero is sharp. The strongest peak of energy loss can lie far higher. Over 8 eV ε₁ often grazes zero, so the plasmon can be many eV wide, and another zero could have counted. Its energy hasn't been tested against measurement."], "values": {"unscreened_plasma_energy_of_free_electrons_eV": 10.21, "least_unscreened_plasma_energy_over_polarisations_eV": 9.6, "polarisation_of_plasmon_and_onset": "none, as they are those of the mean ε", "lowest_plasmon_eV": 12.41, "interband_onset_eV": null, "reflectance_percent": {"450 nm": 92, "550 nm": 93, "633 nm": 93, "650 nm": 93}, "permittivity_at_633_nm": {"ε1": -52, "ε2": 14}, "interband_ε2": {"0.5 eV": 207, "0.75 eV": 125, "1 eV": 70, "1.25 eV": 50, "1.5 eV": 31, "2 eV": 12, "3 eV": 4.7, "5 eV": 0.85}, "plasmonic_quality_−ε1/ε2_at_633_nm": 3.6, "colour_CIELAB": {"L*": 97, "a*": 0, "b*": 1, "C*": 1}, "sunlight_absorbed_by_an_opaque_piece_percent": 7, "daylight_through_a_10_nm_film_percent": 11, "width_of_hyperbolic_range_eV": 0.0, "absorption_of_a_small_sphere_in_water_um2_per_um3": {"400 to 700 nm": 2.4, "700 to 1350 nm": 0.59}, "mean_interband_ε2_from_800_to_2500_nm": 89}, "structure": {"cell": {"a": 3.153, "c": 16.977}, "sites": [["In", "1a", 0, 0, 0], ["In", "2h", 0.5, 0.5, 0.1528], ["Ga", "1b", 0, 0, 0.5], ["Ga", "2g", 0, 0, 0.2847], ["Ga", "2h", 0.5, 0.5, 0.3928]], "relaxed_in": "r²SCAN", "starting_structure": "a calculated one from the Alexandria database"}, "ground_state": {"method": "r²SCAN", "program": "dft", "energy_above_hull_meV_per_atom": 107, "magnetic_order": "none"}, "notes_on_the_results": {"notes": ["The free electrons' plasma energy is 10.21 eV (10.5 across c and 9.6 along c). With the transitions between bands, the lowest plasmon lies at 12.41 eV, where the mean ε₁ rises through zero and ε₂, with the free electrons' part, is 0.06.", "The mean ε₂ of the transitions between bands is already over 1 at 0.3 eV, the lowest energy that is looked at, so no onset is given. But it falls under 1 higher up. Counting only energies below 5 eV, it stays there longest from 4.77 eV, and that stretch lasts up to 20 eV, as far as is looked. A clear window, in which it stays under 1 just above the plasmon, is looked for only where the plasmon lies under 5 eV.", "At 633 nm, depending on the polarisation, it reflects 94% across c and 91% along c, a contrast of 3 points.", "The absorption of a small sphere of it in water has no strong, clear peak between 0.5 and 5 eV, but rises to 30 μm² per μm³ by 5 eV. The sphere's plasmon needs ε₁ near −3.5 and a small ε₂.", "The remaining notes are on the crystal's structure and ground state.", "The crystal's relaxation began in space group Cmmm with 8 atoms in the primitive cell, and ended within 0.03 Å of the higher symmetry of space group P4/mmm."]}, "run_times": {"this_property": ["r²SCAN single point with independent-particle optics (8 atoms, 392 k-points, 107 bands, k·p interpolation between the k-points): 66 s on 4 vCPUs (AMD EPYC)."]}}